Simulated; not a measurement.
{"material": "amorphous SiO₂/largely crystalline HfO₂ with an oxide layer of 50% Al and 50% Hg", "family": "dipole layers between amorphous silica and largely crystalline hafnia", "design": {"dopant": "Hg", "codopant": "Al", "share": 50}, "added_cations_1e14_per_cm2": {"Al": 3.63, "Hg": 3.63}, "method": "Learned potentials made this structure. NEP89 quenched the two films, and PET-MAD relaxed them, and then, with every mass set to 25 u, melted the middle of the stack at 5000 K, held it at 3200 K for 4.5 ps, cooled it to 1400 K in 9 ps and then to 100 K, and relaxed it. r²SCAN at 500 eV (PAW, Γ point, dipole correction) then relaxed it for up to 12 steps, towards 0.12 eV/Å. Atoms tagged 0 stayed where the potentials put them, and those tagged 2 moved as one body. The undoped stacks' and crystalline oxides' values were calculated beforehand in the DFT code, with the same PAW files. A threshold shift is the vacuum step of a blank, which is the same stack with a layer of HfO₂, less this stack's.", "check_against_measurements": "This method missed its check: for six elements, differences between mean shifts were 0.32 V off, where 0.25 was allowed and predicting no change gives 0.44. That supports a large change's direction, and not its size. The other quantities are unchecked. Measured with Al alone, in other stacks: +40 mV for each 10¹⁴/cm² (Suarez-Segovia et al., IEEE Electron Device Letters), and +0.12 V for 0.56 nm of its oxide (Zheng et al., IEEE Transactions on Electron Devices, 2022). No measured shift was compared for Hg.", "limits": "There is no silicon channel, gate metal or fixed charge, and the layer was put at the interface by hand. The potentials have no explicit long-range electrostatics. PET-MAD's energies favour large dipoles more than r²SCAN's do, so it probably exaggerates differences between layers. The slab's free faces can set its gap. The melt's height is fixed by an assumed volume for each oxide, which the added thickness mostly repeats.", "note": "This is one small glass. Its step scatters from glass to glass by 0.6 to 1.2 V, depending on the layer, so only the mean of many is a prediction. A state's shares are as the DFT code divides it among the atoms, and another division would give other shares.", "zero_of_the_shifts": "The blank only adds HfO₂ to HfO₂, which should shift nothing, yet its vacuum step lies 0.26 ± 0.05 V from that of the stack with no layer, for an unknown cause. So the zero of these shifts is unsure by about that much, and those from the blank were mostly more negative than the measured ones.", "threshold_shift_of_all_cells_V": {"mean": -0.323, "standard_error": 0.075, "cells": 103, "mean_from_the_stack_with_no_layer": -0.052}, "r2SCAN": {"vacuum_step_hafnia_less_silica_eV": -1.683, "slab_gap_eV": 3.609, "highest_filled_state_shares": {"Si": 0.01, "O": 0.89, "Hf": 0.03, "Al": 0.01, "Hg": 0.05}, "lowest_empty_state_shares": {"Si": 0.05, "O": 0.53, "Hf": 0.04, "Al": 0.01, "Hg": 0.37}, "threshold_shift_V": -0.182, "largest_force_left_eV_per_angstrom": 0.133, "dopants": {"Al": {"effective_coordination_number": 4.17, "oxygen_bond_angstrom": 1.815, "share_of_its_oxygens_on_Si": 0.27, "share_of_its_oxygens_on_Hf": 0.73}, "Hg": {"effective_coordination_number": 2.1, "oxygen_bond_angstrom": 2.021, "share_of_its_oxygens_on_Si": 0.88, "share_of_its_oxygens_on_Hf": 0.12}}, "Si_O_Si_bridges": 42, "oxygens_on_one_Si": 12, "O_O_bonds": 0}, "structure_from_the_learned_potentials": {"cell_angstrom": [10.5, 10.5, 29.0], "elements": "Si O O O O Si O Si O O O O O O O O Si O O O O Si Si O Si Si Si Si O O O O O O O O O Si O O O Si Si O O O Si O Si Si Si Si O O Si O O O O O O O Si Si O O Si Si O Si O O O O O O O Hf O O O O O O Hf Hf Hf Hf Hf Hf Hf O O Hf Hf Hf Hf Hf Hf Hf Hf Hf Hf O O O O O Hf O O O Hf O O Hf O O O O O O O O O O O O O Hf O O Hf O O O O O Hf O O O O O Al O O O Hg Al Al O Hg O O O Hg O O Al Hg O", "tags": "000001100110010111111111100010001000000110111110011101001001010011111110221112121112121112222121111112212212211121221112221222122211222211122112111111111111111111", "positions_angstrom": [[9.438, 1.567, 7.457], [3.667, 6.087, 7.617], [10.252, 8.343, 5.837], [7.912, 2.169, 7.61], [0.241, 3.894, 8.738], [2.009, 4.882, 11.786], [7.187, 1.483, 14.167], [0.986, 3.529, 7.365], [6.335, 0.138, 7.372], [6.928, 5.709, 11.555], [5.012, 0.625, 11.424], [3.45, 8.221, 9.14], [4.907, 9.695, 5.48], [1.056, 1.984, 11.064], [9.073, 8.654, 8.336], [10.156, 4.78, 15.275], [9.734, 6.231, 14.732], [7.519, 10.177, 10.992], [1.114, 3.859, 12.75], [2.942, 5.956, 15.334], [3.711, 1.0, 17.937], [6.156, 6.908, 10.791], [7.89, 2.378, 13.016], [2.541, 6.081, 12.731], [10.232, 5.023, 9.846], [6.342, 1.71, 7.727], [2.511, 9.424, 8.55], [1.383, 8.343, 6.04], [7.154, 7.581, 9.689], [2.467, 2.821, 7.487], [5.47, 8.047, 7.42], [5.261, 2.635, 6.911], [7.736, 3.958, 13.303], [9.355, 0.16, 6.676], [1.267, 4.969, 6.691], [10.402, 2.577, 6.601], [9.43, 6.233, 9.077], [3.481, 10.419, 5.892], [10.253, 1.352, 8.851], [1.848, 10.38, 9.652], [5.081, 6.373, 9.695], [2.72, 5.62, 6.37], [5.776, 1.565, 14.979], [9.22, 4.555, 11.077], [6.122, 1.632, 9.343], [5.561, 7.936, 11.876], [0.521, 2.348, 12.579], [7.583, 8.795, 6.091], [6.082, 9.27, 6.556], [6.478, 0.931, 10.8], [2.264, 6.822, 14.151], [8.739, 7.621, 9.511], [2.229, 6.995, 5.606], [10.138, 10.416, 11.011], [9.071, 9.065, 6.747], [2.196, 9.582, 5.321], [9.462, 2.109, 12.819], [1.453, 8.596, 7.646], [3.56, 4.339, 5.704], [9.144, 9.54, 13.205], [3.37, 10.364, 7.532], [3.236, 4.156, 11.065], [4.518, 7.212, 8.429], [3.714, 2.834, 6.39], [9.238, 8.089, 10.974], [1.05, 5.529, 10.635], [8.92, 9.562, 11.619], [8.239, 5.123, 12.283], [6.126, 10.384, 17.774], [0.575, 0.781, 10.09], [7.182, 2.157, 11.588], [3.457, 1.497, 5.461], [0.303, 9.802, 21.652], [3.808, 2.028, 21.86], [9.182, 5.94, 19.527], [8.61, 2.9, 16.396], [8.746, 0.531, 19.137], [7.306, 0.556, 23.241], [5.512, 3.457, 20.101], [7.302, 9.802, 21.654], [0.324, 3.584, 18.008], [5.757, 5.895, 19.376], [2.072, 3.414, 19.959], [5.554, 6.962, 23.672], [7.43, 4.695, 19.596], [3.806, 0.554, 23.24], [9.213, 2.257, 18.115], [7.122, 9.646, 19.45], [2.183, 7.463, 18.29], [2.054, 8.393, 22.137], [9.055, 3.146, 22.156], [9.053, 4.52, 23.626], [2.056, 1.706, 23.676], [9.205, 7.266, 17.921], [5.555, 8.392, 22.136], [0.172, 10.052, 19.43], [2.095, 2.167, 18.324], [5.45, 1.977, 18.458], [5.904, 6.616, 17.412], [3.964, 4.867, 19.604], [3.818, 10.033, 19.555], [7.304, 5.812, 23.251], [3.804, 5.813, 23.25], [3.785, 6.101, 17.784], [9.054, 6.961, 23.672], [5.553, 9.767, 23.604], [7.626, 5.43, 17.538], [2.052, 4.52, 23.625], [5.556, 3.144, 22.157], [6.022, 2.312, 16.408], [5.564, 4.906, 16.273], [2.005, 0.641, 19.757], [0.304, 5.812, 23.25], [5.041, 0.146, 15.24], [3.803, 4.552, 21.671], [0.305, 0.556, 23.24], [9.068, 8.664, 19.941], [4.822, 2.602, 14.162], [0.362, 8.569, 18.012], [0.304, 4.554, 21.67], [5.554, 4.521, 23.625], [7.305, 4.554, 21.67], [2.142, 8.614, 19.944], [0.305, 2.031, 21.861], [9.057, 9.765, 23.605], [2.053, 6.962, 23.67], [5.501, 0.725, 19.996], [3.805, 7.276, 21.855], [0.304, 7.275, 21.853], [9.055, 8.391, 22.137], [5.424, 8.645, 20.032], [9.185, 3.402, 19.977], [2.056, 3.145, 22.156], [9.056, 1.704, 23.678], [7.304, 7.275, 21.854], [7.307, 2.03, 21.862], [0.405, 1.053, 17.905], [5.482, 8.019, 15.939], [0.419, 4.869, 19.61], [5.558, 1.705, 23.679], [2.056, 9.767, 23.605], [2.154, 5.991, 19.761], [9.069, 7.117, 15.924], [3.8, 9.801, 21.652], [7.1, 3.807, 16.633], [0.645, 6.929, 14.358], [7.212, 3.082, 18.398], [7.337, 8.012, 18.088], [4.06, 2.384, 11.217], [0.773, 4.559, 16.537], [4.978, 9.604, 16.653], [2.272, 3.641, 16.415], [5.484, 7.986, 13.862], [8.888, 6.185, 13.333], [4.014, 3.529, 18.1], [1.158, 1.319, 13.686], [0.702, 9.292, 13.624], [0.687, 6.032, 17.652], [2.625, 8.415, 14.102], [3.723, 4.749, 16.448], [2.996, 1.893, 14.08], [3.666, 8.877, 17.758]]}, "structure_after_r2SCAN": {"cell_angstrom": [10.5, 10.5, 29.0], "elements": "Si O O O O Si O Si O O O O O O O O Si O O O O Si Si O Si Si Si Si O O O O O O O O O Si O O O Si Si O O O Si O Si Si Si Si O O Si O O O O O O O Si Si O O Si Si O Si O O O O O O O Hf O O O O O O Hf Hf Hf Hf Hf Hf Hf O O Hf Hf Hf Hf Hf Hf Hf Hf Hf Hf O O O O O Hf O O O Hf O O Hf O O O O O O O O O O O O O Hf O O Hf O O O O O Hf O O O O O Al O O O Hg Al Al O Hg O O O Hg O O Al Hg O", "tags": "000001100110010111111111100010001000000110111110011101001001010011111110221112121112121112222121111112212212211121221112221222122211222211122112111111111111111111", "positions_angstrom": [[9.438, 1.567, 7.457], [3.667, 6.087, 7.617], [10.252, 8.343, 5.837], [7.912, 2.169, 7.61], [0.241, 3.894, 8.738], [2.189, 4.954, 11.551], [7.381, 1.426, 13.893], [0.986, 3.529, 7.365], [6.335, 0.138, 7.372], [6.959, 5.744, 11.541], [5.184, 0.818, 11.571], [3.45, 8.221, 9.14], [4.907, 9.695, 5.48], [1.168, 2.013, 10.988], [9.073, 8.654, 8.336], [10.376, 4.834, 15.113], [10.004, 6.269, 14.501], [7.539, 10.169, 10.986], [1.398, 3.937, 12.612], [3.3, 6.213, 15.005], [4.102, 0.957, 17.65], [6.181, 6.909, 10.731], [8.102, 2.426, 12.854], [2.916, 6.12, 12.413], [10.27, 5.049, 9.821], [6.342, 1.71, 7.727], [2.511, 9.424, 8.55], [1.383, 8.343, 6.04], [7.18, 7.58, 9.651], [2.467, 2.821, 7.487], [5.47, 8.047, 7.42], [5.261, 2.635, 6.911], [7.797, 3.968, 13.242], [9.355, 0.16, 6.676], [1.267, 4.969, 6.691], [10.402, 2.577, 6.601], [9.43, 6.233, 9.077], [3.481, 10.419, 5.892], [10.253, 1.352, 8.851], [1.847, 10.362, 9.657], [5.108, 6.348, 9.661], [2.72, 5.62, 6.37], [6.0, 1.59, 14.728], [9.288, 4.592, 11.071], [6.106, 1.614, 9.336], [5.557, 7.979, 11.753], [0.743, 2.444, 12.511], [7.583, 8.795, 6.091], [6.082, 9.27, 6.556], [6.59, 0.994, 10.791], [2.506, 6.919, 13.778], [8.762, 7.625, 9.502], [2.229, 6.995, 5.606], [10.153, 10.487, 11.036], [9.071, 9.065, 6.747], [2.196, 9.582, 5.321], [9.686, 2.277, 12.789], [1.453, 8.596, 7.646], [3.56, 4.339, 5.704], [9.179, 9.546, 13.191], [3.37, 10.364, 7.532], [3.24, 4.161, 10.636], [4.518, 7.212, 8.429], [3.714, 2.834, 6.39], [9.277, 8.12, 10.95], [1.093, 5.626, 10.55], [8.951, 9.585, 11.599], [8.285, 5.162, 12.242], [6.523, 10.404, 17.475], [0.604, 0.803, 10.08], [7.502, 2.205, 11.374], [3.457, 1.497, 5.461], [0.697, 9.806, 21.343], [4.201, 2.032, 21.551], [9.562, 5.931, 19.231], [8.956, 2.851, 16.075], [9.134, 0.527, 18.823], [7.7, 0.56, 22.932], [5.912, 3.463, 19.795], [7.696, 9.805, 21.345], [0.734, 3.561, 17.682], [6.137, 5.879, 19.069], [2.425, 3.414, 19.679], [5.948, 6.966, 23.363], [7.824, 4.695, 19.286], [4.199, 0.558, 22.93], [9.598, 2.244, 17.782], [7.511, 9.663, 19.137], [2.57, 7.463, 18.002], [2.448, 8.397, 21.828], [9.449, 3.15, 21.847], [9.447, 4.524, 23.316], [2.45, 1.71, 23.367], [9.613, 7.309, 17.677], [5.948, 8.396, 21.827], [0.568, 10.062, 19.13], [2.491, 2.136, 18.069], [5.827, 2.0, 18.169], [6.299, 6.631, 17.142], [4.337, 4.85, 19.286], [4.218, 10.024, 19.27], [7.698, 5.816, 22.942], [4.198, 5.817, 22.941], [4.162, 6.095, 17.472], [9.448, 6.965, 23.362], [5.947, 9.771, 23.294], [8.005, 5.436, 17.204], [2.446, 4.524, 23.316], [5.949, 3.148, 21.848], [6.353, 2.337, 16.136], [5.913, 4.944, 15.958], [2.4, 0.664, 19.484], [0.698, 5.816, 22.94], [5.247, 0.187, 15.005], [4.196, 4.556, 21.362], [0.699, 0.56, 22.93], [9.48, 8.664, 19.623], [5.041, 2.676, 13.993], [0.784, 8.588, 17.729], [0.697, 4.558, 21.361], [5.948, 4.524, 23.316], [7.699, 4.558, 21.361], [2.533, 8.621, 19.654], [0.698, 2.035, 21.552], [9.451, 9.769, 23.295], [2.447, 6.966, 23.361], [5.894, 0.724, 19.699], [4.198, 7.28, 21.546], [0.697, 7.279, 21.544], [9.448, 8.395, 21.828], [5.815, 8.642, 19.719], [9.577, 3.394, 19.654], [2.45, 3.148, 21.847], [9.449, 1.708, 23.369], [7.698, 7.279, 21.544], [7.7, 2.034, 21.553], [0.803, 1.032, 17.609], [5.874, 8.079, 15.726], [0.805, 4.853, 19.303], [5.951, 1.709, 23.37], [2.449, 9.771, 23.296], [2.54, 5.988, 19.465], [9.537, 7.277, 15.679], [4.194, 9.805, 21.342], [7.463, 3.816, 16.302], [0.884, 6.771, 13.842], [7.601, 3.098, 18.082], [7.727, 8.008, 17.828], [4.17, 2.494, 11.09], [1.118, 4.59, 16.248], [5.317, 9.656, 16.41], [2.669, 3.813, 16.005], [5.737, 8.042, 13.705], [8.929, 6.227, 13.279], [4.312, 3.46, 17.861], [1.35, 1.404, 13.615], [0.727, 9.311, 13.503], [1.057, 6.039, 17.383], [2.669, 8.544, 13.783], [4.071, 4.923, 16.007], [3.214, 1.936, 13.946], [4.042, 8.868, 17.486]]}, "run_times": ["melt and quench of 2 cells with the learned potential PET-MAD, 64 runs (162 atoms): 2,296 to 6,358 s each on 4 vCPUs (AMD EPYC, Intel Xeon).", "r²SCAN relaxation, 126 runs (162 atoms): 115 to 1,462 s each on 16 vCPUs (AMD EPYC, Intel Xeon).", "HSE06 single point, 4 runs (162 atoms): 617 to 666 s each on 16 vCPUs (AMD EPYC)."]}